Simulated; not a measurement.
{"material": "amorphous SiO₂/largely crystalline HfO₂ with an oxide layer of Tc, at 10.9×10¹⁴ cations/cm²", "family": "thinner and thicker dipole layers between amorphous silica and largely crystalline hafnia", "design": {"dopant": "Tc", "codopant": null, "share": 50, "cations": 12}, "added_cations_1e14_per_cm2": {"Tc": 10.88}, "method": "Learned potentials made this structure. NEP89 quenched the two films, and PET-MAD relaxed them, and then, with every mass set to 25 u, melted the middle of the stack at 5000 K, held it at 3200 K for 4.5 ps, cooled it to 1400 K in 9 ps and then to 100 K, and relaxed it. r²SCAN at 500 eV (PAW, Γ point, dipole correction) then relaxed it for up to 12 steps, towards 0.12 eV/Å. Atoms tagged 0 stayed where the potentials put them, and those tagged 2 moved as one body. The undoped stacks' and crystalline oxides' values were calculated beforehand in the DFT code, with the same PAW files. A threshold shift is the vacuum step of a blank, which is the same stack with a layer of HfO₂, less this stack's. In trials with Tc alone, at eight cations a cell, no chain of bonds joined the silica to the hafnia in 8 of 11 cells. The shift of such a cell is that of two separate faces with the oxide between them, and not of a bonded gate stack. The blank's layer has as many cations as this one. What HSE06 adds to the blank is taken from a blank with eight. No cell was tested for whether bonds still join the silica to the hafnia.", "check_against_measurements": "At this dose the method failed its check. With La, Al and Y, mean shifts from the blank were 0.37 V off, where predicting no shift gives 0.29, though the three came out in the measured order. From the stack with no layer, which wasn't the check's zero, they were 0.20 V off. The measured values were interpolated or scaled from other doses, and the other elements and quantities are unchecked at this one. No measured shift was compared for Tc.", "limits": "There is no silicon channel, gate metal or fixed charge, and the layer was put at the interface by hand. The potentials have no explicit long-range electrostatics. PET-MAD's energies favour large dipoles more than r²SCAN's do, so it probably exaggerates differences between layers. The slab's free faces can set its gap. The melt's height is fixed by an assumed volume for each oxide, which the added thickness mostly repeats.", "note": "This is one small glass. Its step scatters from glass to glass by 0.6 to 1.2 V, depending on the layer, so only the mean of many is a prediction. A state's shares are as the DFT code divides it among the atoms, and another division would give other shares.", "zero_of_the_shifts": "The blank only adds HfO₂ to HfO₂, which should shift nothing, yet its vacuum step lies 0.41 ± 0.05 V from that of the stack with no layer, for an unknown cause. So the zero of these shifts is unsure by about that much, and those from the blank were mostly more negative than the measured ones.", "left_out_of_the_mean_because": "the gap was under 0.2 eV", "r2SCAN": {"vacuum_step_hafnia_less_silica_eV": -1.481, "slab_gap_eV": 0.0, "highest_filled_state_shares": {"Si": 0.0, "O": 0.99, "Hf": 0.0, "Tc": 0.01}, "lowest_empty_state_shares": {"Si": 0.0, "O": 0.99, "Hf": 0.0, "Tc": 0.01}, "threshold_shift_V": -0.665, "largest_force_left_eV_per_angstrom": 0.238, "dopants": {"Tc": {"effective_coordination_number": 4.08, "oxygen_bond_angstrom": 1.749, "share_of_its_oxygens_on_Si": 0.0, "share_of_its_oxygens_on_Hf": 0.44}}, "Si_O_Si_bridges": 48, "oxygens_on_one_Si": 0, "O_O_bonds": 1}, "structure_from_the_learned_potentials": {"cell_angstrom": [10.5, 10.5, 35.0], "elements": "Si O O Si O O Si O O O O O O O O O O O Si Si O Si O O O O Si Si O O Si O O Si Si O Si O Si Si O O O O Si Si O O O O O O O Si Si O O O Si Si Si O O Si O O O Si O O O Si O Hf Hf O Hf O O O Hf O O Hf O O O O O O Hf Hf Hf O O O O Hf O Hf Hf O O Hf Hf O O Hf O Hf Hf O Hf O Hf O Hf O O O O O Hf O O Hf O O O Hf O O O O O O O O O O O Hf O Hf O O O Tc O O Tc O Tc Tc Tc O O O O O O Tc O O O O O O O O O O O O Tc Tc O Tc O O O O Tc O O O O O O Tc O O O O O O O Tc", "tags": "110110010111001001101111011001000100010100000111100100100011011010001010111222122112212221121211222211121221122221121111221122121121211221221112111111111111111111111111111111111111111111111111111111", "positions_angstrom": [[3.798, 9.979, 11.346], [3.474, 6.768, 9.57], [6.627, 9.704, 5.234], [9.071, 1.95, 11.554], [8.574, 3.417, 12.126], [6.718, 4.893, 7.428], [4.509, 2.993, 8.141], [5.869, 2.971, 9.04], [7.6, 8.615, 7.526], [10.405, 1.14, 12.133], [5.011, 6.524, 11.648], [7.837, 0.861, 11.623], [5.556, 5.339, 5.091], [1.045, 4.351, 5.752], [3.914, 9.88, 9.728], [8.348, 3.036, 8.091], [1.243, 9.675, 5.365], [7.775, 4.67, 9.942], [0.794, 5.95, 10.826], [0.204, 8.68, 6.141], [3.462, 8.464, 11.762], [6.727, 10.178, 11.353], [2.543, 0.302, 11.956], [0.678, 7.253, 9.85], [4.457, 6.346, 7.21], [5.222, 0.119, 11.824], [3.511, 6.959, 11.183], [7.862, 9.688, 6.311], [9.864, 2.401, 6.054], [1.026, 4.527, 10.112], [4.021, 10.445, 8.251], [7.293, 3.114, 5.643], [2.915, 6.08, 5.118], [0.657, 3.03, 9.662], [3.371, 5.82, 8.273], [4.822, 3.277, 6.562], [7.117, 3.914, 8.672], [9.037, 8.678, 9.7], [1.555, 5.878, 6.007], [6.514, 7.128, 11.412], [3.652, 4.265, 8.69], [3.831, 10.454, 5.13], [1.917, 5.953, 7.588], [3.85, 1.557, 8.34], [6.113, 4.17, 6.089], [1.169, 0.669, 11.178], [6.863, 8.645, 11.993], [9.859, 5.701, 11.541], [6.779, 9.946, 9.732], [1.891, 1.73, 5.983], [5.171, 9.845, 7.269], [1.659, 1.942, 10.299], [8.015, 0.734, 6.799], [0.844, 2.901, 6.488], [8.433, 4.901, 11.426], [9.223, 9.119, 5.633], [2.683, 10.059, 7.415], [0.941, 3.118, 8.101], [0.111, 8.692, 9.355], [7.525, 8.619, 9.138], [2.395, 0.167, 5.928], [2.152, 6.212, 11.723], [7.433, 5.986, 12.107], [8.362, 2.306, 6.62], [0.762, 9.911, 10.217], [4.749, 7.971, 5.211], [0.517, 7.113, 5.75], [4.431, 6.442, 5.596], [6.783, 7.323, 9.793], [0.293, 8.938, 7.748], [9.69, 2.451, 10.109], [5.069, 9.499, 5.67], [5.077, 0.379, 26.242], [6.383, 2.015, 25.825], [9.113, 0.528, 24.499], [3.678, 9.119, 28.09], [4.796, 7.371, 28.379], [6.16, 0.368, 29.851], [2.321, 3.897, 25.96], [3.677, 5.624, 28.09], [4.793, 0.37, 28.376], [7.256, 2.784, 21.972], [3.174, 5.782, 24.555], [7.459, 9.113, 29.479], [3.678, 2.122, 28.088], [7.65, 7.433, 26.083], [8.928, 5.617, 28.09], [6.205, 2.114, 27.892], [8.603, 0.364, 29.901], [5.26, 1.951, 24.192], [3.885, 0.405, 24.494], [2.21, 9.118, 29.483], [1.417, 5.711, 25.858], [3.354, 3.872, 29.902], [10.236, 3.716, 26.196], [1.359, 5.487, 22.226], [8.603, 3.862, 29.9], [4.793, 3.873, 28.376], [8.608, 7.366, 29.907], [7.456, 2.113, 29.477], [3.98, 3.76, 24.562], [10.023, 7.428, 22.721], [8.078, 2.479, 24.72], [2.208, 2.12, 29.478], [1.145, 9.167, 25.735], [0.912, 3.87, 29.852], [8.93, 9.113, 28.09], [7.055, 4.725, 22.795], [7.332, 6.728, 23.065], [10.047, 7.365, 28.382], [10.043, 3.865, 28.377], [0.959, 9.109, 27.899], [7.458, 5.614, 29.479], [10.345, 0.354, 26.254], [6.644, 9.072, 25.848], [3.36, 7.372, 29.909], [1.327, 2.089, 25.804], [2.801, 8.996, 24.207], [7.628, 0.329, 25.915], [0.022, 2.073, 24.284], [6.206, 9.112, 27.895], [6.166, 7.366, 29.853], [8.857, 7.003, 24.611], [5.121, 3.659, 26.175], [6.162, 3.868, 29.851], [2.208, 5.621, 29.482], [5.339, 9.27, 24.228], [0.955, 2.114, 27.894], [0.105, 9.607, 24.025], [6.455, 8.498, 22.62], [6.206, 5.616, 27.894], [7.626, 1.172, 19.681], [0.956, 5.614, 27.897], [8.069, 4.002, 18.633], [5.162, 1.96, 20.47], [3.354, 0.372, 29.901], [8.927, 2.113, 28.087], [10.342, 7.491, 26.113], [0.916, 7.365, 29.858], [0.912, 0.37, 29.852], [10.111, 2.561, 19.799], [10.03, 9.491, 22.0], [8.015, 5.024, 24.678], [10.044, 0.364, 28.377], [10.232, 9.934, 19.876], [8.26, 8.532, 21.217], [10.117, 10.374, 15.078], [9.465, 3.785, 24.422], [1.599, 6.299, 19.686], [4.956, 7.529, 26.058], [3.898, 7.552, 24.62], [5.145, 4.326, 16.296], [2.354, 6.698, 18.095], [4.772, 0.366, 17.476], [2.529, 1.14, 21.315], [3.986, 7.084, 17.933], [2.671, 0.627, 19.706], [6.311, 10.428, 21.87], [7.416, 9.851, 14.512], [1.349, 8.314, 21.323], [0.986, 0.606, 21.886], [4.394, 3.918, 17.734], [1.417, 6.686, 16.706], [3.609, 10.003, 16.624], [4.16, 2.118, 17.8], [2.849, 4.738, 17.861], [7.3, 5.338, 20.827], [9.838, 8.81, 17.394], [2.609, 2.82, 21.391], [7.202, 8.763, 14.975], [5.226, 4.534, 23.194], [0.115, 4.196, 17.673], [2.768, 2.14, 24.254], [8.872, 0.475, 22.516], [0.617, 6.705, 21.358], [7.675, 6.991, 20.256], [5.349, 4.432, 19.005], [6.658, 1.435, 21.033], [2.376, 7.494, 25.999], [1.884, 8.586, 18.479], [6.142, 0.554, 16.518], [10.475, 5.532, 24.49], [0.466, 9.625, 18.319], [9.52, 3.923, 22.744], [3.697, 0.331, 22.359], [6.07, 7.64, 20.733], [2.395, 0.315, 25.927], [0.892, 0.557, 17.528], [4.622, 7.253, 23.048], [9.488, 3.147, 18.346], [7.638, 7.128, 18.608], [8.583, 1.971, 14.332], [9.59, 6.456, 20.397], [0.67, 2.423, 15.104], [5.199, 10.021, 18.869], [9.122, 1.814, 17.109], [7.959, 8.989, 24.074], [9.8, 1.491, 15.387]]}, "structure_after_r2SCAN": {"cell_angstrom": [10.5, 10.5, 35.0], "elements": "Si O O Si O O Si O O O O O O O O O O O Si Si O Si O O O O Si Si O O Si O O Si Si O Si O Si Si O O O O Si Si O O O O O O O Si Si O O O Si Si Si O O Si O O O Si O O O Si O Hf Hf O Hf O O O Hf O O Hf O O O O O O Hf Hf Hf O O O O Hf O Hf Hf O O Hf Hf O O Hf O Hf Hf O Hf O Hf O Hf O O O O O Hf O O Hf O O O Hf O O O O O O O O O O O Hf O Hf O O O Tc O O Tc O Tc Tc Tc O O O O O O Tc O O O O O O O O O O O O Tc Tc O Tc O O O O Tc O O O O O O Tc O O O O O O O Tc", "tags": "110110010111001001101111011001000100010100000111100100100011011010001010111222122112212221121211222211121221122221121111221122121121211221221112111111111111111111111111111111111111111111111111111111", "positions_angstrom": [[3.812, 9.971, 11.343], [3.479, 6.761, 9.576], [6.627, 9.704, 5.234], [9.089, 1.929, 11.559], [8.582, 3.384, 12.166], [6.718, 4.893, 7.428], [4.509, 2.993, 8.141], [5.868, 2.975, 9.039], [7.6, 8.615, 7.526], [10.424, 1.116, 12.123], [5.025, 6.52, 11.652], [7.855, 0.838, 11.642], [5.556, 5.339, 5.091], [1.045, 4.351, 5.752], [3.927, 9.875, 9.727], [8.348, 3.036, 8.091], [1.243, 9.675, 5.365], [7.772, 4.641, 9.965], [0.802, 5.937, 10.834], [0.204, 8.68, 6.141], [3.471, 8.457, 11.754], [6.74, 10.163, 11.36], [2.555, 0.292, 11.951], [0.672, 7.236, 9.854], [4.457, 6.346, 7.21], [5.236, 0.104, 11.828], [3.521, 6.949, 11.188], [7.862, 9.688, 6.311], [9.864, 2.401, 6.054], [1.054, 4.518, 10.12], [4.021, 10.445, 8.251], [7.293, 3.114, 5.643], [2.915, 6.08, 5.118], [0.672, 3.026, 9.663], [3.371, 5.82, 8.273], [4.822, 3.277, 6.562], [7.117, 3.914, 8.672], [9.046, 8.676, 9.702], [1.555, 5.878, 6.007], [6.531, 7.118, 11.423], [3.652, 4.265, 8.69], [3.831, 10.454, 5.13], [1.917, 5.953, 7.588], [3.85, 1.557, 8.34], [6.113, 4.17, 6.089], [1.186, 0.652, 11.163], [6.882, 8.634, 12.012], [9.868, 5.66, 11.544], [6.792, 9.935, 9.741], [1.891, 1.73, 5.983], [5.171, 9.845, 7.269], [1.668, 1.928, 10.289], [8.015, 0.734, 6.799], [0.844, 2.901, 6.488], [8.436, 4.87, 11.445], [9.223, 9.119, 5.633], [2.683, 10.059, 7.415], [0.941, 3.118, 8.101], [0.117, 8.678, 9.352], [7.536, 8.613, 9.139], [2.395, 0.167, 5.928], [2.158, 6.209, 11.731], [7.446, 5.971, 12.122], [8.362, 2.306, 6.62], [0.781, 9.893, 10.207], [4.749, 7.971, 5.211], [0.517, 7.113, 5.75], [4.431, 6.442, 5.596], [6.804, 7.314, 9.806], [0.293, 8.938, 7.748], [9.701, 2.46, 10.121], [5.069, 9.499, 5.67], [5.632, 0.013, 27.093], [6.969, 1.624, 26.69], [9.69, 0.129, 25.349], [4.226, 8.745, 28.936], [5.344, 6.997, 29.224], [6.709, -0.006, 30.697], [2.93, 3.535, 26.793], [4.225, 5.25, 28.936], [5.341, -0.004, 29.222], [7.717, 2.384, 22.791], [3.716, 5.41, 25.35], [8.007, 8.739, 30.325], [4.226, 1.748, 28.934], [8.16, 7.024, 26.862], [9.477, 5.243, 28.936], [6.753, 1.74, 28.738], [9.151, -0.01, 30.747], [5.837, 1.58, 25.057], [4.476, 0.024, 25.335], [2.758, 8.744, 30.329], [1.899, 5.284, 26.714], [3.902, 3.498, 30.748], [10.837, 3.423, 27.059], [2.144, 5.293, 23.016], [9.151, 3.488, 30.746], [5.341, 3.498, 29.222], [9.156, 6.992, 30.753], [8.004, 1.739, 30.323], [4.585, 3.342, 25.415], [10.626, 7.098, 23.57], [8.686, 2.08, 25.618], [2.756, 1.746, 30.324], [1.704, 8.773, 26.589], [1.46, 3.496, 30.698], [9.478, 8.739, 28.936], [7.632, 4.354, 23.608], [7.961, 6.349, 23.774], [10.595, 6.991, 29.228], [10.591, 3.491, 29.223], [1.507, 8.734, 28.745], [8.006, 5.24, 30.325], [10.914, -0.008, 27.101], [7.191, 8.687, 26.675], [3.908, 6.998, 30.755], [1.893, 1.736, 26.651], [3.392, 8.551, 25.041], [8.19, -0.073, 26.759], [0.606, 1.739, 25.118], [6.754, 8.738, 28.741], [6.714, 6.992, 30.698], [9.436, 6.607, 25.432], [5.702, 3.276, 27.027], [6.71, 3.494, 30.696], [2.756, 5.246, 30.328], [5.985, 9.009, 25.008], [1.503, 1.74, 28.74], [0.711, 9.254, 24.866], [7.13, 8.204, 23.44], [6.754, 5.241, 28.74], [8.441, 0.788, 20.554], [1.504, 5.24, 28.742], [8.062, 3.439, 19.087], [5.885, 1.534, 20.952], [3.902, -0.003, 30.747], [9.476, 1.739, 28.932], [10.85, 7.099, 26.951], [1.464, 6.991, 30.704], [1.46, -0.004, 30.698], [10.558, 2.615, 19.914], [10.608, 9.114, 22.805], [8.584, 4.655, 25.497], [10.592, -0.01, 29.223], [10.749, 9.652, 20.665], [8.835, 8.191, 22.038], [10.372, 9.979, 15.594], [10.018, 3.392, 25.17], [1.936, 5.992, 20.45], [5.441, 7.231, 26.858], [4.408, 7.094, 25.404], [5.552, 4.038, 17.16], [2.632, 6.357, 18.782], [5.108, 0.142, 17.892], [3.127, 0.69, 22.085], [4.303, 6.616, 18.708], [3.297, 0.092, 20.517], [6.859, 10.079, 22.582], [7.569, 8.954, 15.141], [1.821, 8.013, 22.064], [1.555, 0.273, 22.662], [4.606, 3.62, 18.475], [1.656, 6.476, 17.426], [3.94, 9.691, 17.154], [4.366, 1.801, 18.415], [3.02, 4.385, 18.382], [7.707, 4.899, 21.576], [10.159, 8.67, 18.143], [3.295, 2.362, 22.076], [7.443, 7.8, 15.449], [5.82, 4.18, 24.087], [-0.18, 4.315, 17.808], [3.341, 1.755, 25.099], [9.437, 0.099, 23.38], [1.168, 6.331, 22.154], [8.195, 6.556, 21.146], [5.362, 4.119, 19.874], [7.289, 1.056, 21.741], [2.869, 7.074, 26.882], [2.242, 8.309, 19.14], [6.311, 0.496, 16.772], [11.078, 5.134, 25.241], [0.862, 9.398, 19.05], [9.933, 3.615, 23.482], [4.275, -0.067, 23.188], [6.641, 7.314, 21.579], [2.955, -0.083, 26.735], [1.303, 0.357, 18.317], [5.285, 6.898, 23.912], [9.612, 3.014, 18.588], [8.215, 6.714, 19.496], [8.819, 1.486, 14.576], [10.017, 5.98, 21.341], [0.92, 1.986, 15.276], [5.804, 9.79, 19.16], [9.444, 1.601, 17.382], [8.568, 8.597, 24.926], [10.04, 1.119, 15.671]]}, "run_times": ["melt and quench of 2 cells with the learned potential PET-MAD, 64 runs (198 atoms): 2,517 to 8,341 s each on 4 vCPUs (AMD EPYC, Intel Xeon).", "r²SCAN relaxation, 91 runs (198 atoms): 390 to 1,770 s each on 16 vCPUs (AMD EPYC, Intel Xeon).", "HSE06 single point (198 atoms): 1,706 s on 16 vCPUs (AMD EPYC).", "r²SCAN relaxation, 2 runs (198 atoms): 1,779 to 1,845 s each on 16 vCPUs (AMD EPYC, Intel Xeon)."]}